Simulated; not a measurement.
{"material": "amorphous SiO₂/largely crystalline HfO₂ with an oxide layer of 75% B and 25% Hg", "family": "dipole layers between amorphous silica and largely crystalline hafnia", "design": {"dopant": "Hg", "codopant": "B", "share": 75}, "added_cations_1e14_per_cm2": {"B": 5.44, "Hg": 1.81}, "method": "Learned potentials made this structure. NEP89 quenched the two films, and PET-MAD relaxed them, and then, with every mass set to 25 u, melted the middle of the stack at 5000 K, held it at 3200 K for 4.5 ps, cooled it to 1400 K in 9 ps and then to 100 K, and relaxed it. r²SCAN at 500 eV (PAW, Γ point, dipole correction) then relaxed it for up to 12 steps, towards 0.12 eV/Å. Atoms tagged 0 stayed where the potentials put them, and those tagged 2 moved as one body. The undoped stacks' and crystalline oxides' values were calculated beforehand in the DFT code, with the same PAW files. A threshold shift is the vacuum step of a blank, which is the same stack with a layer of HfO₂, less this stack's.", "check_against_measurements": "This method missed its check: for six elements, differences between mean shifts were 0.32 V off, where 0.25 was allowed and predicting no change gives 0.44. That supports a large change's direction, and not its size. The other quantities are unchecked. No measured shift was compared for B. No measured shift was compared for Hg.", "limits": "There is no silicon channel, gate metal or fixed charge, and the layer was put at the interface by hand. The potentials have no explicit long-range electrostatics. PET-MAD's energies favour large dipoles more than r²SCAN's do, so it probably exaggerates differences between layers. The slab's free faces can set its gap. The melt's height is fixed by an assumed volume for each oxide, which the added thickness mostly repeats.", "note": "This is one small glass. Its step scatters from glass to glass by 0.6 to 1.2 V, depending on the layer, so only the mean of many is a prediction. A state's shares are as the DFT code divides it among the atoms, and another division would give other shares.", "zero_of_the_shifts": "The blank only adds HfO₂ to HfO₂, which should shift nothing, yet its vacuum step lies 0.26 ± 0.05 V from that of the stack with no layer, for an unknown cause. So the zero of these shifts is unsure by about that much, and those from the blank were mostly more negative than the measured ones.", "threshold_shift_of_all_cells_V": {"mean": -0.563, "standard_error": 0.1, "cells": 96, "mean_from_the_stack_with_no_layer": -0.303}, "r2SCAN": {"vacuum_step_hafnia_less_silica_eV": 0.181, "slab_gap_eV": 0.424, "highest_filled_state_shares": {"Si": 0.0, "O": 0.95, "Hf": 0.05, "B": 0.0, "Hg": 0.0}, "lowest_empty_state_shares": {"Si": 0.01, "O": 0.43, "Hf": 0.02, "B": 0.04, "Hg": 0.5}, "threshold_shift_V": -1.965, "largest_force_left_eV_per_angstrom": 2.032, "dopants": {"B": {"effective_coordination_number": 2.92, "oxygen_bond_angstrom": 1.378, "share_of_its_oxygens_on_Si": 0.28, "share_of_its_oxygens_on_Hf": 0.78}, "Hg": {"effective_coordination_number": 2.41, "oxygen_bond_angstrom": 2.115, "share_of_its_oxygens_on_Si": 0.2, "share_of_its_oxygens_on_Hf": 0.8}}, "Si_O_Si_bridges": 41, "oxygens_on_one_Si": 14, "O_O_bonds": 0}, "structure_from_the_learned_potentials": {"cell_angstrom": [10.5, 10.5, 29.0], "elements": "Si Si Si O O Si O Si O O O O O Si O Si O Si O O O Si O O Si O O O O O Si Si Si O Si Si O Si O O O O Si O Si O O O O O Si Si O O O Si Si O O O Si O O Si O O O O O O O O O O Hf O Hf Hf Hf O O Hf O O O O O O Hf Hf O Hf Hf O O Hf Hf O O Hf Hf Hf O O O Hf O Hf O Hf Hf O O O O O Hf O O Hf O O O O O O O O O O Hf O O O O O Hf O O Hf O O O Hf O O O B O Hg O Hg B O B O O O B O B B O", "tags": "0111111110000101010111011111001000110011111001111100000000010000100101112111222211211221122121221212212121112212111211221111212112112221212222211111111111111111111", "positions_angstrom": [[6.223, 4.49, 6.625], [5.809, 4.23, 9.658], [8.365, 2.751, 10.546], [4.421, 3.627, 10.208], [7.581, 5.643, 15.181], [1.376, 5.644, 10.608], [1.13, 4.9, 9.201], [9.27, 6.898, 11.447], [10.398, 5.76, 11.304], [4.187, 0.811, 5.974], [7.568, 8.087, 6.076], [6.368, 3.982, 8.153], [7.666, 4.291, 5.877], [2.644, 9.397, 12.928], [9.73, 7.758, 7.557], [3.872, 2.471, 11.209], [4.166, 2.169, 8.168], [7.243, 0.1, 12.672], [9.373, 4.705, 7.811], [8.528, 2.514, 12.144], [2.433, 4.899, 11.526], [5.131, 8.455, 17.077], [4.89, 8.663, 6.429], [0.928, 6.749, 15.912], [7.304, 5.736, 13.606], [5.684, 5.804, 9.895], [5.994, 6.679, 13.263], [7.135, 0.001, 11.024], [3.679, 10.112, 8.268], [10.27, 10.38, 7.285], [7.488, 0.164, 9.442], [9.988, 9.17, 8.298], [6.169, 7.696, 6.885], [6.127, 0.39, 8.45], [6.51, 7.175, 9.959], [5.486, 8.13, 12.664], [9.416, 6.224, 5.527], [9.2, 7.764, 6.022], [9.719, 3.49, 10.177], [5.757, 8.082, 11.057], [0.323, 4.665, 16.81], [8.696, 10.267, 13.226], [1.147, 8.524, 10.47], [8.571, 9.499, 8.976], [10.389, 3.931, 8.824], [1.933, 7.136, 10.34], [8.293, 1.573, 9.445], [7.008, 3.61, 10.538], [10.16, 8.271, 11.18], [6.209, 9.469, 13.222], [9.216, 4.729, 6.181], [3.746, 9.859, 6.648], [6.428, 7.874, 8.508], [5.076, 3.48, 6.019], [2.205, 9.547, 6.107], [0.645, 10.102, 5.951], [0.906, 2.618, 6.282], [0.977, 9.071, 8.919], [0.717, 1.18, 5.479], [4.337, 2.847, 12.706], [3.995, 2.358, 6.548], [5.842, 6.102, 6.586], [2.51, 2.918, 6.156], [4.596, 0.791, 8.931], [4.472, 1.084, 10.51], [0.59, 2.769, 7.902], [10.373, 3.712, 5.605], [2.032, 9.498, 11.399], [10.183, 8.895, 5.256], [3.028, 0.536, 13.152], [6.706, 1.623, 13.221], [3.902, 8.373, 12.948], [9.782, 4.633, 21.922], [1.5, 8.951, 13.961], [7.131, 4.264, 16.526], [5.34, 9.863, 17.832], [1.033, 0.498, 22.215], [6.282, 8.406, 23.312], [2.778, 3.16, 23.314], [6.282, 9.88, 21.922], [6.104, 2.088, 17.659], [9.707, 0.33, 19.113], [6.282, 1.908, 21.729], [9.724, 1.528, 15.35], [5.646, 3.16, 15.646], [4.53, 1.863, 23.687], [1.032, 1.868, 23.687], [2.102, 8.268, 18.243], [6.333, 0.557, 18.922], [9.782, 3.162, 23.314], [2.783, 9.883, 21.928], [8.343, 8.576, 17.118], [6.279, 3.158, 23.313], [0.973, 6.177, 19.955], [1.032, 7.116, 23.687], [9.785, 8.411, 23.316], [2.868, 6.768, 19.292], [2.782, 1.91, 21.728], [8.048, 10.449, 17.708], [4.532, 0.496, 22.214], [4.53, 5.744, 22.207], [10.302, 10.344, 14.417], [6.285, 7.156, 21.725], [2.494, 3.142, 18.719], [8.028, 1.863, 23.685], [1.912, 8.439, 16.325], [4.491, 5.83, 20.169], [2.177, 4.042, 17.009], [8.033, 7.113, 23.681], [1.031, 5.749, 22.211], [6.307, 6.471, 19.481], [1.028, 4.31, 23.74], [3.307, 4.197, 15.22], [8.065, 6.903, 10.357], [2.92, 5.647, 17.719], [4.53, 4.304, 23.735], [9.639, 7.019, 19.557], [9.578, 6.594, 17.476], [9.788, 1.912, 21.73], [2.783, 8.408, 23.314], [4.592, 0.746, 20.045], [1.413, 10.416, 15.982], [6.522, 5.127, 18.08], [9.954, 8.908, 18.82], [8.03, 4.306, 23.736], [8.171, 5.763, 20.149], [9.784, 9.883, 21.927], [2.278, 2.094, 11.415], [2.759, 0.584, 17.77], [6.281, 4.63, 21.922], [2.756, 1.437, 19.556], [9.708, 8.974, 15.719], [4.533, 7.111, 23.68], [2.781, 7.16, 21.727], [9.793, 7.162, 21.728], [3.868, 8.396, 16.051], [8.031, 5.745, 22.209], [1.016, 0.591, 20.075], [2.779, 4.632, 21.925], [8.032, 0.494, 22.214], [4.534, 9.553, 23.739], [8.031, 9.555, 23.74], [1.034, 9.558, 23.744], [3.988, 2.337, 14.588], [8.545, 6.507, 12.856], [0.734, 1.108, 12.979], [8.004, 0.598, 20.113], [7.386, 2.788, 12.907], [6.554, 8.128, 16.359], [10.417, 3.557, 13.872], [10.239, 1.626, 17.69], [2.304, 4.882, 13.541], [1.933, 1.264, 12.454], [4.964, 0.993, 15.722], [5.616, 1.953, 16.406], [7.647, 7.895, 18.954], [2.381, 2.065, 15.931], [8.587, 3.036, 16.735], [2.17, 0.858, 16.602], [7.096, 4.096, 13.251], [9.513, 2.041, 16.606], [0.096, 6.017, 16.708], [4.845, 7.491, 18.377]]}, "structure_after_r2SCAN": {"cell_angstrom": [10.5, 10.5, 29.0], "elements": "Si Si Si O O Si O Si O O O O O Si O Si O Si O O O Si O O Si O O O O O Si Si Si O Si Si O Si O O O O Si O Si O O O O O Si Si O O O Si Si O O O Si O O Si O O O O O O O O O O Hf O Hf Hf Hf O O Hf O O O O O O Hf Hf O Hf Hf O O Hf Hf O O Hf Hf Hf O O O Hf O Hf O Hf Hf O O O O O Hf O O Hf O O O O O O O O O O Hf O O O O O Hf O O Hf O O O Hf O O O B O Hg O Hg B O B O O O B O B B O", "tags": "0111111110000101010111011111001000110011111001111100000000010000100101112111222211211221122121221212212121112212111211221111212112112221212222211111111111111111111", "positions_angstrom": [[6.223, 4.49, 6.625], [5.809, 4.198, 9.658], [8.363, 2.716, 10.535], [4.39, 3.646, 10.207], [7.722, 5.481, 15.106], [1.404, 5.631, 10.707], [1.166, 4.806, 9.337], [9.298, 6.862, 11.422], [10.449, 5.728, 11.439], [4.187, 0.811, 5.974], [7.568, 8.087, 6.076], [6.368, 3.982, 8.153], [7.666, 4.291, 5.877], [2.648, 9.376, 12.819], [9.73, 7.758, 7.557], [3.913, 2.454, 11.194], [4.166, 2.169, 8.168], [7.283, 0.047, 12.635], [9.373, 4.705, 7.811], [8.551, 2.488, 12.132], [2.505, 5.0, 11.677], [5.131, 8.111, 17.148], [4.89, 8.663, 6.429], [1.003, 6.697, 15.936], [7.298, 5.676, 13.571], [5.75, 5.768, 9.928], [5.942, 6.608, 13.318], [7.1, -0.007, 11.002], [3.679, 10.112, 8.268], [10.27, 10.38, 7.285], [7.49, 0.158, 9.428], [9.988, 9.17, 8.298], [6.169, 7.696, 6.885], [6.127, 0.39, 8.45], [6.585, 7.137, 9.939], [5.528, 8.082, 12.677], [9.416, 6.224, 5.527], [9.2, 7.764, 6.022], [9.66, 3.53, 10.158], [5.876, 8.014, 11.091], [0.644, 4.352, 16.145], [8.767, 10.24, 13.104], [1.168, 8.503, 10.442], [8.571, 9.499, 8.976], [10.389, 3.931, 8.824], [1.939, 7.105, 10.302], [8.336, 1.54, 9.437], [6.952, 3.48, 10.526], [10.19, 8.232, 11.158], [6.294, 9.396, 13.238], [9.216, 4.729, 6.181], [3.746, 9.859, 6.648], [6.428, 7.874, 8.508], [5.076, 3.48, 6.019], [2.205, 9.547, 6.107], [0.645, 10.102, 5.951], [0.906, 2.618, 6.282], [0.977, 9.071, 8.919], [0.717, 1.18, 5.479], [4.45, 2.755, 12.681], [3.995, 2.358, 6.548], [5.842, 6.102, 6.586], [2.51, 2.918, 6.156], [4.596, 0.791, 8.931], [4.467, 1.062, 10.509], [0.59, 2.769, 7.902], [10.373, 3.712, 5.605], [2.115, 9.512, 11.272], [10.183, 8.895, 5.256], [3.003, 0.513, 13.133], [6.729, 1.568, 13.199], [3.939, 8.391, 12.91], [9.825, 4.066, 21.794], [1.395, 8.896, 13.678], [7.343, 4.087, 16.474], [5.473, 9.518, 17.836], [1.076, -0.069, 22.087], [6.324, 7.839, 23.184], [2.82, 2.593, 23.186], [6.324, 9.313, 21.795], [6.236, 1.776, 17.671], [9.782, -0.181, 19.053], [6.324, 1.341, 21.601], [9.709, 1.193, 15.454], [6.013, 2.82, 15.574], [4.572, 1.296, 23.559], [1.074, 1.301, 23.559], [2.249, 8.068, 18.624], [6.36, 0.269, 18.955], [9.824, 2.595, 23.186], [2.826, 9.316, 21.8], [8.27, 8.268, 17.032], [6.321, 2.591, 23.186], [1.006, 5.67, 19.845], [1.074, 6.549, 23.56], [9.827, 7.844, 23.188], [2.924, 6.412, 19.472], [2.825, 1.343, 21.601], [8.101, 10.103, 17.606], [4.574, -0.071, 22.086], [4.572, 5.178, 22.079], [10.288, 9.999, 14.385], [6.327, 6.589, 21.597], [2.606, 2.745, 18.6], [8.07, 1.296, 23.557], [1.939, 8.288, 16.769], [4.537, 5.271, 20.045], [2.461, 3.708, 16.928], [8.075, 6.546, 23.553], [1.074, 5.182, 22.083], [6.342, 6.05, 19.447], [1.07, 3.743, 23.613], [3.688, 3.929, 15.244], [8.156, 6.842, 10.26], [2.69, 5.429, 17.74], [4.573, 3.737, 23.607], [9.676, 6.503, 19.418], [9.666, 5.893, 17.324], [9.83, 1.345, 21.602], [2.825, 7.842, 23.186], [4.569, 0.282, 19.935], [1.369, 10.143, 15.897], [6.43, 4.789, 17.935], [10.027, 8.411, 18.492], [8.072, 3.739, 23.608], [8.216, 5.251, 19.983], [9.827, 9.316, 21.799], [2.307, 2.151, 11.469], [2.842, 0.172, 17.588], [6.323, 4.063, 21.794], [2.78, 0.993, 19.445], [9.533, 8.652, 15.514], [4.576, 6.544, 23.553], [2.823, 6.593, 21.599], [9.835, 6.595, 21.6], [3.802, 8.102, 16.186], [8.073, 5.178, 22.082], [1.1, 0.042, 19.937], [2.821, 4.065, 21.798], [8.074, -0.072, 22.086], [4.576, 8.986, 23.611], [8.073, 8.988, 23.612], [1.076, 8.991, 23.616], [4.313, 2.019, 14.538], [8.467, 6.519, 12.787], [0.763, 1.329, 13.125], [8.072, -0.005, 20.021], [7.401, 2.747, 12.861], [6.48, 7.72, 16.328], [10.742, 3.087, 14.509], [10.286, 1.273, 17.777], [3.106, 4.894, 13.564], [1.962, 1.354, 12.518], [5.222, 0.682, 15.672], [5.882, 1.633, 16.379], [7.746, 7.411, 18.836], [2.596, 1.718, 15.745], [8.801, 2.856, 16.813], [2.265, 0.538, 16.439], [7.063, 4.054, 13.167], [9.547, 1.717, 16.727], [0.241, 5.731, 16.476], [4.864, 7.135, 18.442]]}, "run_times": ["melt and quench of 2 cells with the learned potential PET-MAD, 64 runs (163 atoms): 2,008 to 6,392 s each on 4 vCPUs (AMD EPYC, Intel Xeon).", "r²SCAN relaxation, 120 runs (163 atoms): 135 to 1,587 s each on 16 vCPUs (AMD EPYC, Intel Xeon).", "HSE06 single point, 3 runs (163 atoms): 745 to 1,022 s each on 16 vCPUs (Intel Xeon)."]}